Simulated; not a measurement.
{"material": "amorphous Zr₀.₈Ta₀.₂O₂.₁ on monolayer WS₂", "family": "amorphous insulators on monolayer channels", "design": {"channel": "WS2", "host": "Zr", "guest": "Ta", "share": 0.2, "nitrogen": 0}, "what": "one periodic stack of amorphous Zr₀.₈Ta₀.₂O₂.₁ and monolayer WS₂, with two interfaces", "formula": "Ta8W12Zr32H8O88S24", "method": "A stack is periodic, with one perfect trigonal prismatic sheet of 12 formula units between the two faces of a film of the insulator. The film was melted and quenched alone by the learned potential PET-MAD, with every mass set to 25 u, and four hydrogens on each face, which extra anions balance (two H₂O in an oxide). Restraints kept it within 21 Å, the anions apart, and each hydrogen on an anion near its face. That potential, with D3's dispersion, laid the sheet on the film and set the stack's height. Then r²SCAN+rVV10 relaxed its atoms for up to about eight steps at Γ, and r²SCAN at one other k-point lined up the sheet and the film's middle by the potentials at their atoms. The insulator's edges are medians over 6 cells of the glass alone, which PET-MAD quenched and r²SCAN relaxed. They are from PBE0 with 1/ε∞ of exact exchange, in one snapshot of PET-MAD's zero-point and 300 K vibrations. The sheet is cut from the 2H crystal, as r²SCAN+rVV10 relaxes that. Its edges are the free sheet's in HSE06, each moved as spin–orbit coupling moves r²SCAN's. The code is our DFT code, but for the crystal, the spin–orbit shifts and the glass's ε∞, which are VASP's.", "check_against_measurements": {"summary": "This method failed its check, against 20 barriers for holes by photoemission on MoS₂ and WS₂ of one or more layers. A change of insulator was 1.31 eV off (root mean square), where 0.5 was allowed and predicting no change gives 1.28. The values were 1.0 eV off, and the worst, one each of TiO₂ and ZnO, 2.5 eV. Three changes of channel on silica were 0.95 eV off, against 0.57. Six conduction edges by internal photoemission were from 0.4 eV too low to 1.4 eV too high. These figures are from before hydrogen was tethered to the anions in the melt. The channel's gap, which the barrier for electrons subtracts, is unchecked, as are the density, the permittivity and the bonds.", "properties": {}}, "caveats": ["The barriers rest on the dipoles of the film's faces, which the potential and the assumed amount of hydrogen set, and the standard errors leave that out. The potential feels no long-range field, and nothing keeps a film unpolarised. So a stack's barriers are for the film's middle, between faces whose own can differ by 2 eV. An insulator that is grown on a sheet may meet it quite differently, and its screening of the sheet's gap isn't included.", "A stack has a gap if r²SCAN gives it over 0.3 eV at its one k-point. The others are averaged in, and the mean is unsound if they are the majority.", "By our own rule, a cell is partly crystallised if its cations' strongest Bragg peak is over half a perfect crystal's. Glassy ones have 0.15 to 0.4 of it, and some lie between.", "The hybrid's gaps of these glasses can miss those of real films by about 2 eV either way. Silica's is 9.9 eV against a measured 8.9 (Afanas'ev and Stesmans, 2000).", "The quick quench leaves defects in some films, such as molecules of water, or silicon with under four anions."], "against_photoemission": "This very pair wasn't compared. In the check's ZrO₂ on monolayer WS₂, the barrier for holes is 0.57 eV below one group's measured value. This design may miss by another amount.", "this_stack": {"electron_barrier_ev": 1.118, "hole_barrier_ev": 2.341, "r2scan_gap_at_one_k_point_ev": 2.466}, "mean_of_all_stacks": {"electron_barrier_ev": 1.223, "hole_barrier_ev": 2.236, "percent_with_a_gap": 100.0}, "partly_crystallised": false, "strongest_bragg_peak_of_the_cations": 0.259, "closest_pair_across_without_hydrogen": {"atoms": "S–O", "angstrom": 3.01}, "hydrogens_on_no_anion": 0, "oxygens_with_two_or_more_hydrogens": 1, "quench_ps": 14.7, "structure_from_learned_potential": {"lattice_angstrom": [[10.97, 0.0, 0.0], [-5.485, 9.5, 0.0], [0.0, 0.0, 25.537]], "sites_fractional": [["W", 0.188, 0.6745, 0.0617], ["S", 0.8557, 0.3417, 0.0003], ["S", 0.8544, 0.3421, 0.1215], ["W", 0.3539, 0.0077, 0.061], ["S", 0.0218, 0.6742, 0.0001], ["S", 0.0212, 0.675, 0.1225], ["W", 0.1872, 0.1742, 0.0612], ["S", 0.8557, 0.8421, 0.999], ["S", 0.854, 0.8419, 0.1217], ["W", 0.3555, 0.5075, 0.0617], ["S", 0.0218, 0.1758, 0.9997], ["S", 0.0202, 0.1734, 0.1223], ["W", 0.5206, 0.8411, 0.0598], ["S", 0.1895, 0.507, 0.0017], ["S", 0.1889, 0.5085, 0.123], ["W", 0.5205, 0.3408, 0.0611], ["S", 0.188, 0.0081, 0.9998], ["S", 0.1875, 0.0077, 0.1223], ["W", 0.689, 0.6751, 0.06], ["S", 0.3542, 0.341, 0.0002], ["S", 0.3542, 0.3409, 0.1227], ["W", 0.855, 0.0081, 0.0604], ["S", 0.52, 0.6731, 0.9992], ["S", 0.5238, 0.6772, 0.1204], ["W", 0.6873, 0.1743, 0.0608], ["S", 0.3526, 0.8404, 0.9997], ["S", 0.3556, 0.8418, 0.1221], ["W", 0.8548, 0.5088, 0.061], ["S", 0.521, 0.1745, 0.0], ["S", 0.521, 0.1744, 0.1222], ["W", 0.0211, 0.8414, 0.061], ["S", 0.6877, 0.5064, 0.9996], ["S", 0.6875, 0.5087, 0.1218], ["W", 0.0219, 0.3406, 0.0617], ["S", 0.6881, 0.009, 0.9992], ["S", 0.6864, 0.006, 0.1208], ["O", 0.4337, 0.4918, 0.7113], ["Ta", 0.7353, 0.1512, 0.4231], ["Zr", 0.5941, 0.5898, 0.2822], ["O", 0.3053, 0.833, 0.3686], ["O", 0.1083, 0.1584, 0.3326], ["Zr", 0.2632, 0.5174, 0.2694], ["O", 0.9464, 0.9541, 0.7363], ["O", 0.2178, 0.9525, 0.6475], ["O", 0.7767, 0.8667, 0.3851], ["O", 0.7844, 0.131, 0.554], ["Zr", 0.0619, 0.4755, 0.4034], ["O", 0.5815, 0.8094, 0.7117], ["O", 0.2969, 0.2108, 0.4736], ["O", 0.9336, 0.7548, 0.4468], ["O", 0.2149, 0.5872, 0.7765], ["O", 0.5247, 0.2514, 0.308], ["O", 0.0869, 0.3275, 0.449], ["O", 0.1328, 0.2295, 0.724], ["Zr", 0.9591, 0.1233, 0.7827], ["O", 0.5793, 0.0852, 0.4754], ["O", 0.0995, 0.0985, 0.6394], ["O", 0.1261, 0.8233, 0.7378], ["Zr", 0.7948, 0.5493, 0.4537], ["O", 0.8348, 0.3549, 0.286], ["Zr", 0.1293, 0.8628, 0.4078], ["O", 0.0044, 0.9851, 0.5216], ["Zr", 0.8434, 0.8845, 0.4615], ["O", 0.7241, 0.3083, 0.5996], ["O", 0.5179, 0.9272, 0.275], ["Zr", 0.8648, 0.4196, 0.6561], ["O", 0.8228, 0.3248, 0.4829], ["Zr", 0.1701, 0.6735, 0.5708], ["Zr", 0.4283, 0.6362, 0.655], ["O", 0.4671, 0.0588, 0.795], ["O", 0.2952, 0.0949, 0.3826], ["O", 0.7348, 0.7946, 0.5305], ["Ta", 0.7969, 0.5045, 0.7717], ["O", 0.791, 0.9975, 0.655], ["O", 0.8391, 0.0791, 0.4598], ["O", 0.0645, 0.3305, 0.806], ["O", 0.2139, 0.4964, 0.6872], ["Zr", 0.6491, 0.9946, 0.6074], ["O", 0.2035, 0.7679, 0.8437], ["O", 0.3731, 0.1766, 0.7062], ["O", 0.2881, 0.1177, 0.5673], ["O", 0.6931, 0.3595, 0.7114], ["Zr", 0.1755, 0.2156, 0.4148], ["O", 0.1284, 0.6724, 0.4405], ["O", 0.3028, 0.7288, 0.6376], ["Ta", 0.664, 0.2278, 0.5342], ["O", 0.8378, 0.5847, 0.5314], ["O", 0.3894, 0.4858, 0.4867], ["Ta", 0.0954, 0.9701, 0.5795], ["O", 0.7492, 0.7955, 0.2857], ["Ta", 0.4075, 0.2152, 0.8159], ["O", 0.0388, 0.603, 0.6373], ["O", 0.3375, 0.4756, 0.6026], ["Zr", 0.9504, 0.2676, 0.2938], ["O", 0.089, 0.517, 0.902], ["O", 0.8858, 0.5121, 0.3911], ["O", 0.9633, 0.3063, 0.6385], ["O", 0.3828, 0.4081, 0.2758], ["O", 0.9236, 0.6134, 0.8221], ["Zr", 0.5115, 0.6779, 0.5208], ["O", 0.7382, 0.6177, 0.7372], ["Zr", 0.7131, 0.3914, 0.3331], ["O", 0.1021, 0.3586, 0.238], ["O", 0.3519, 0.3616, 0.3807], ["Zr", 0.9415, 0.9454, 0.3349], ["Zr", 0.4342, 0.1479, 0.4441], ["O", 0.5717, 0.5391, 0.5556], ["O", 0.4945, 0.6711, 0.3357], ["O", 0.7684, 0.5375, 0.6344], ["Zr", 0.3305, 0.2081, 0.3079], ["Zr", 0.1588, 0.0358, 0.7088], ["Zr", 0.2507, 0.4226, 0.7612], ["O", 0.7646, 0.0857, 0.7711], ["O", 0.8389, 0.0547, 0.3065], ["O", 0.5616, 0.0565, 0.6699], ["Ta", 0.3403, 0.767, 0.4402], ["O", 0.2212, 0.0485, 0.7944], ["Zr", 0.9857, 0.2798, 0.522], ["Zr", 0.0516, 0.5199, 0.8278], ["O", 0.6548, 0.6141, 0.4508], ["Zr", 0.3764, 0.3413, 0.5435], ["O", 0.3116, 0.9355, 0.4578], ["O", 0.6179, 0.378, 0.8159], ["Zr", 0.1393, 0.3071, 0.6395], ["O", 0.6174, 0.0061, 0.3798], ["O", 0.116, 0.8162, 0.5558], ["O", 0.3962, 0.1861, 0.8826], ["O", 0.4664, 0.6407, 0.2302], ["O", 0.1413, 0.2671, 0.5583], ["O", 0.5232, 0.768, 0.448], ["O", 0.8352, 0.3573, 0.8169], ["O", 0.5489, 0.3017, 0.5079], ["Zr", 0.6389, 0.8879, 0.3225], ["O", 0.1227, 0.4485, 0.333], ["O", 0.3333, 0.7215, 0.5158], ["Zr", 0.5716, 0.9825, 0.7388], ["O", 0.9587, 0.5164, 0.7311], ["Ta", 0.2685, 0.8952, 0.792], ["O", 0.2778, 0.0292, 0.2693], ["O", 0.6301, 0.6514, 0.6461], ["O", 0.5149, 0.0641, 0.573], ["Zr", 0.4124, 0.1148, 0.6325], ["O", 0.7245, 0.5145, 0.2608], ["O", 0.4729, 0.3224, 0.6184], ["Ta", 0.7604, 0.6544, 0.5798], ["Zr", 0.1693, 0.6673, 0.7033], ["O", 0.0598, 0.4774, 0.543], ["Zr", 0.7799, 0.8327, 0.6886], ["O", 0.0494, 0.8392, 0.3367], ["O", 0.8186, 0.1585, 0.2194], ["O", 0.628, 0.5262, 0.353], ["O", 0.288, 0.587, 0.4102], ["O", 0.9014, 0.8265, 0.6197], ["O", 0.5352, 0.7886, 0.5916], ["O", 0.2401, 0.6891, 0.2599], ["O", 0.0354, 0.999, 0.4152], ["O", 0.6297, 0.2698, 0.4046], ["Zr", 0.4816, 0.5608, 0.4039], ["Zr", 0.3203, 0.8769, 0.2909], ["O", 0.9601, 0.0368, 0.8483], ["O", 0.3593, 0.8322, 0.7413], ["Zr", 0.5797, 0.45, 0.6799], ["O", 0.3496, 0.3486, 0.8068], ["O", 0.8871, 0.2732, 0.3778], ["H", 0.7713, 0.497, 0.2326], ["H", 0.8217, 0.2299, 0.1961], ["H", 0.7205, 0.0995, 0.2291], ["H", 0.4904, 0.7361, 0.2222], ["H", 0.1431, 0.6094, 0.917], ["H", 0.6637, 0.3505, 0.8425], ["H", 0.8081, 0.2648, 0.803], ["H", 0.0194, 0.0026, 0.8615]]}, "structure_after_r2scan": {"lattice_angstrom": [[10.97, 0.0, 0.0], [-5.485, 9.5, 0.0], [0.0, 0.0, 25.537]], "sites_fractional": [["W", 0.2485, 0.6702, 0.0601], ["S", 0.9149, 0.3364, 0.9982], ["S", 0.9152, 0.3383, 0.1202], ["W", 0.4147, 0.0036, 0.0598], ["S", 0.0826, 0.6719, 0.9987], ["S", 0.0813, 0.6704, 0.1213], ["W", 0.2484, 0.1705, 0.0599], ["S", 0.9166, 0.8378, 0.9976], ["S", 0.9147, 0.8373, 0.1207], ["W", 0.4159, 0.5038, 0.0601], ["S", 0.0827, 0.1712, 0.9979], ["S", 0.0808, 0.1697, 0.1212], ["W", 0.5816, 0.8363, 0.0589], ["S", 0.2496, 0.5034, 0.9988], ["S", 0.2487, 0.5034, 0.1215], ["W", 0.5814, 0.3367, 0.0596], ["S", 0.2486, 0.0043, 0.9983], ["S", 0.2485, 0.0039, 0.1215], ["W", 0.7492, 0.6707, 0.0587], ["S", 0.4148, 0.3371, 0.9984], ["S", 0.4155, 0.337, 0.1216], ["W", 0.9153, 0.0038, 0.059], ["S", 0.5812, 0.6693, 0.9976], ["S", 0.5845, 0.6713, 0.1203], ["W", 0.7478, 0.1696, 0.0594], ["S", 0.414, 0.8367, 0.9982], ["S", 0.4158, 0.837, 0.1212], ["W", 0.9152, 0.5042, 0.0592], ["S", 0.5811, 0.1699, 0.9981], ["S", 0.5814, 0.17, 0.1211], ["W", 0.0824, 0.8379, 0.0599], ["S", 0.748, 0.5027, 0.9976], ["S", 0.7487, 0.5043, 0.1206], ["W", 0.0821, 0.3368, 0.0597], ["S", 0.7482, 0.0037, 0.9975], ["S", 0.7477, 0.0013, 0.12], ["O", 0.418, 0.4916, 0.7114], ["Ta", 0.7193, 0.1548, 0.4231], ["Zr", 0.5782, 0.5945, 0.2802], ["O", 0.2906, 0.8366, 0.3684], ["O", 0.094, 0.1601, 0.3329], ["Zr", 0.2462, 0.519, 0.2678], ["O", 0.9324, 0.9551, 0.7365], ["O", 0.2037, 0.9543, 0.6487], ["O", 0.7611, 0.8683, 0.3857], ["O", 0.7696, 0.1331, 0.5542], ["Zr", 0.0471, 0.4779, 0.4023], ["O", 0.5642, 0.8065, 0.7133], ["O", 0.2803, 0.2116, 0.4739], ["O", 0.917, 0.7571, 0.4482], ["O", 0.1983, 0.5864, 0.7769], ["O", 0.5092, 0.2536, 0.3092], ["O", 0.0712, 0.3303, 0.4483], ["O", 0.1188, 0.2305, 0.7246], ["Zr", 0.9425, 0.1232, 0.7831], ["O", 0.5651, 0.0882, 0.4762], ["O", 0.0837, 0.0989, 0.6401], ["O", 0.1103, 0.8226, 0.739], ["Zr", 0.7803, 0.55, 0.455], ["O", 0.8214, 0.3641, 0.2863], ["Zr", 0.1121, 0.8642, 0.4082], ["O", 0.9883, 0.9883, 0.5227], ["Zr", 0.8306, 0.8906, 0.4617], ["O", 0.7045, 0.3029, 0.6019], ["O", 0.5049, 0.9358, 0.2758], ["Zr", 0.8479, 0.4205, 0.6566], ["O", 0.8061, 0.327, 0.4835], ["Zr", 0.154, 0.6732, 0.5711], ["Zr", 0.413, 0.6365, 0.6552], ["O", 0.4512, 0.0584, 0.7946], ["O", 0.2795, 0.0975, 0.3829], ["O", 0.7191, 0.7934, 0.5293], ["Ta", 0.7845, 0.5072, 0.7726], ["O", 0.7709, 0.9932, 0.6558], ["O", 0.826, 0.0849, 0.46], ["O", 0.049, 0.3306, 0.8051], ["O", 0.1992, 0.498, 0.6878], ["Zr", 0.634, 0.9953, 0.6072], ["O", 0.1856, 0.7648, 0.8444], ["O", 0.3609, 0.1823, 0.7055], ["O", 0.2718, 0.1186, 0.5679], ["O", 0.6783, 0.3609, 0.7127], ["Zr", 0.1606, 0.2179, 0.4146], ["O", 0.1132, 0.6749, 0.4398], ["O", 0.2873, 0.7294, 0.6376], ["Ta", 0.6481, 0.2301, 0.5349], ["O", 0.8214, 0.5837, 0.5333], ["O", 0.3711, 0.4862, 0.4872], ["Ta", 0.0794, 0.9716, 0.5802], ["O", 0.7342, 0.8003, 0.2859], ["Ta", 0.3942, 0.2163, 0.8162], ["O", 0.0235, 0.6036, 0.6376], ["O", 0.3203, 0.4737, 0.6036], ["Zr", 0.9321, 0.2713, 0.2933], ["O", 0.0916, 0.5031, 0.9007], ["O", 0.8691, 0.5138, 0.3916], ["O", 0.9457, 0.3056, 0.6412], ["O", 0.3661, 0.412, 0.2762], ["O", 0.9078, 0.61, 0.8249], ["Zr", 0.4944, 0.6779, 0.5204], ["O", 0.7243, 0.6193, 0.7382], ["Zr", 0.6966, 0.3972, 0.333], ["O", 0.0831, 0.3604, 0.2372], ["O", 0.3376, 0.3634, 0.3809], ["Zr", 0.9253, 0.9472, 0.3347], ["Zr", 0.418, 0.1497, 0.4442], ["O", 0.5545, 0.5408, 0.5559], ["O", 0.4787, 0.675, 0.3345], ["O", 0.7508, 0.5367, 0.6347], ["Zr", 0.3148, 0.2116, 0.308], ["Zr", 0.145, 0.0381, 0.7094], ["Zr", 0.2371, 0.4239, 0.7618], ["O", 0.7497, 0.0882, 0.7702], ["O", 0.8235, 0.0589, 0.3076], ["O", 0.5431, 0.0528, 0.6701], ["Ta", 0.3256, 0.7694, 0.4396], ["O", 0.2087, 0.0513, 0.7934], ["Zr", 0.9698, 0.2794, 0.521], ["Zr", 0.0393, 0.5191, 0.8298], ["O", 0.6336, 0.6036, 0.4505], ["Zr", 0.3604, 0.3427, 0.5436], ["O", 0.2962, 0.9376, 0.4577], ["O", 0.6035, 0.3784, 0.8162], ["Zr", 0.1224, 0.3079, 0.6401], ["O", 0.6008, 0.0059, 0.3814], ["O", 0.1004, 0.818, 0.5571], ["O", 0.3814, 0.183, 0.8825], ["O", 0.4507, 0.6435, 0.228], ["O", 0.1226, 0.2668, 0.559], ["O", 0.5076, 0.7674, 0.4477], ["O", 0.8217, 0.3577, 0.8172], ["O", 0.5326, 0.3031, 0.509], ["Zr", 0.6234, 0.892, 0.3224], ["O", 0.1073, 0.4498, 0.3322], ["O", 0.3168, 0.7221, 0.5152], ["Zr", 0.5549, 0.9814, 0.7393], ["O", 0.9438, 0.5202, 0.7312], ["Ta", 0.2513, 0.8938, 0.7931], ["O", 0.2612, 0.0325, 0.2702], ["O", 0.6145, 0.6514, 0.6467], ["O", 0.4987, 0.0637, 0.5727], ["Zr", 0.3981, 0.1155, 0.6324], ["O", 0.706, 0.5171, 0.2592], ["O", 0.4601, 0.3239, 0.618], ["Ta", 0.7431, 0.6553, 0.5802], ["Zr", 0.1544, 0.6682, 0.7034], ["O", 0.0436, 0.4764, 0.5441], ["Zr", 0.7628, 0.8301, 0.6902], ["O", 0.0321, 0.8403, 0.3376], ["O", 0.7919, 0.1615, 0.2207], ["O", 0.6106, 0.5307, 0.3511], ["O", 0.2731, 0.59, 0.4096], ["O", 0.8852, 0.8266, 0.62], ["O", 0.5202, 0.7884, 0.5917], ["O", 0.2278, 0.6931, 0.2596], ["O", 0.0203, 0.0015, 0.4152], ["O", 0.6141, 0.2719, 0.405], ["Zr", 0.4675, 0.5635, 0.4024], ["Zr", 0.3051, 0.8808, 0.2907], ["O", 0.9336, 0.0388, 0.8494], ["O", 0.3425, 0.8315, 0.7422], ["Zr", 0.5623, 0.4472, 0.6805], ["O", 0.3353, 0.3491, 0.8074], ["O", 0.8697, 0.2754, 0.3774], ["H", 0.7575, 0.5035, 0.2316], ["H", 0.8015, 0.2348, 0.1971], ["H", 0.693, 0.1066, 0.2304], ["H", 0.4718, 0.7373, 0.2183], ["H", 0.1349, 0.5853, 0.923], ["H", 0.6494, 0.3511, 0.8428], ["H", 0.7936, 0.265, 0.8031], ["H", 0.9719, 0.0118, 0.8779]]}, "definitions": "The barrier for holes is the channel's valence edge less the insulator's, and that for electrons is the insulator's conduction edge less the channel's. By our own rule, the glass's valence edge passes over one filled level for every 20 anions, which in oxides usually puts it 0.2 to 0.7 eV under the highest, and with nitrogen can put it further. Its conduction edge passes over up to as many empty levels that are spread over fewer than ten atoms.", "run_times": ["r²SCAN and HSE06 on the channel in our DFT code, 2 runs (3 to 12 atoms): 22 to 28 s each on 16 vCPUs (AMD EPYC, Intel Xeon).", "melt, quench and vibrations of the glass with PET-MAD, 6 runs (93 atoms): 1,764 to 1,951 s each on 4 vCPUs (AMD EPYC).", "r²SCAN relaxation of the glass in our DFT code, 6 runs (93 atoms): 109 to 373 s each on 16 vCPUs (AMD EPYC, Intel Xeon).", "levels of the glass in our DFT code, once with HSE06 and twice with dielectric-dependent PBE0, 6 runs (93 atoms): 173 to 375 s each on 16 vCPUs (AMD EPYC).", "melt and quench of the film with PET-MAD, 16 runs (136 atoms): 1,076 to 2,406 s each on 4 vCPUs (AMD EPYC, Intel Xeon).", "relaxation of the sheet on the film with PET-MAD and D3, 16 runs (172 atoms): 397 to 988 s each on 4 vCPUs (AMD EPYC).", "r²SCAN+rVV10 relaxation of the stack in our DFT code, 16 runs (172 atoms): 67 to 182 s each on 16 vCPUs (AMD EPYC, Intel Xeon)."]}